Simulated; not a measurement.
{"formula": "MoFeNi", "space_group": "C2/m", "property": "relaxed structure and formation energy", "method": {"name": "r²SCAN", "program": "dft", "known_error": "On magnetic metals in our tests, it missed measured formation enthalpies by 0.08 eV per atom and volumes by 2% on average. Its competing phases and elements may have used any of our builds. Put on one zero, their energies agreed within 0.13 meV per atom in nine of ten, but about one magnetic run in fifty ended in another state."}, "notes": ["A learned potential took the relaxation's first steps, and DFT finished it. No distortion of lower symmetry was looked for, except any that an order of spins or orbitals brings, so the crystal may be unstable against one.", "The hull is built from a list of measured and predicted phases of these elements, in the same method. Most of those were relaxed by a learned potential and then loosely by DFT, which in a few left the potential's cell as it was.", "In our tests the cohesive energies of 22 transition metals missed by 0.4 eV per atom on average, and a compound carries its elements' errors in proportion.", "The states at the Fermi level are averaged over about 0.1 eV.", "A label such as Mo1 counts that element's sites, in the structure's order.", "The formation energy is relative to bcc Mo, ferromagnetic bcc Fe and ferromagnetic fcc Ni.", "Our list of phases has no other structure of this formula, so none was compared.", "r²SCAN puts the magnetic metals Cr, Fe and Co too low in energy beside many of their compounds, so one that has been made can seem unstable, most of all where that element is among its competing phases. In our tests, the formation energies of CoSb, Co₂P, Zr₂Co, HfCo₂, FeGe, FeSi and Cr₃Si lay about 0.1 to 0.2 eV per atom above measured ones, but those of Pt's alloys with Cr or Fe (CrPt₃, FePt, FePt₃ and Fe₃Pt) lay about as far below.", "r²SCAN can give a metal moments that are too large, or that the real one lacks, and can choose the wrong order."], "structure": {"cell": {"a": 4.502, "b": 7.755, "c": 4.538, "beta": 108.82}, "sites": [["Mo", "2a", 0, 0, 0], ["Mo", "2d", 0, 0.5, 0.5], ["Fe", "4g", 0, 0.327, 0], ["Ni", "4h", 0, 0.1693, 0.5]], "relaxed_in": "r²SCAN", "before_relaxation": {"source": "a calculated one from the Alexandria database", "space_group": "C2/m", "cell": {"a": 4.492, "b": 7.815, "c": 4.533, "beta": 108.16}, "sites": [["Mo", "2a", 0, 0, 0], ["Mo", "2d", 0, 0.5, 0.5], ["Fe", "4g", 0, 0.3271, 0], ["Ni", "4h", 0, 0.1703, 0.5]]}}, "values": {"formation_energy_eV_per_atom": 0.118, "energy_above_hull_meV_per_atom": 188, "cohesive_energy_eV_per_atom": 4.86, "band_gap_eV": 0.0, "states_at_fermi_level_per_eV_per_atom": 0.71, "unenhanced_sommerfeld_coefficient_mJ_per_K2_per_mol_of_atoms": 1.68, "density_g_per_cm3": 9.32, "volume_Å3_per_atom": 12.5, "magnetic_order": "ferromagnetic", "kind_of_order_is_decided_in_this_method": true, "net_moment_μB_per_formula_unit": 2.11, "dimensions_of_bonding": 3, "is_polar": false, "nearest_neighbours_Å": {"Mo–Fe": 2.54, "Mo–Ni": 2.56}, "neighbours": {"Mo1": "6 Fe (2 at 2.54 and 4 at 2.62 Å), 4 Ni at 2.62 Å and 2 Mo at 2.63 Å [cuboctahedron]", "Mo2": "6 Ni (2 at 2.56 and 4 at 2.61 Å), 2 Mo at 2.63 Å and 4 Fe at 2.64 Å [cuboctahedron]", "Fe": "5 Mo (1 at 2.54, 2 at 2.62 and 2 at 2.64 Å), 3 Fe (2 at 2.55 and 1 at 2.68 Å) and 4 Ni (2 at 2.58 and 2 at 2.63 Å) [cuboctahedron]", "Ni": "5 Mo (1 at 2.56, 2 at 2.61 and 2 at 2.62 Å), 3 Ni (2 at 2.58 and 1 at 2.63 Å) and 4 Fe (2 at 2.58 and 2 at 2.63 Å) [cuboctahedron]"}, "lowest_mixture_of_other_formulas": [{"formula": "FeNi", "space_group": "P4/mmm", "share_of_atoms": 0.667, "formation_energy_eV_per_atom": -0.105, "structure_is_from": "the Materials Project"}, {"formula": "Mo", "share_of_atoms": 0.333}], "energy_above_that_mixture_meV_per_atom": 188}, "run_times": {"relaxation_and_ground_state": ["The learned potential PET-OMat, first guess at the structure, which DFT may not use (6 atoms): 8 s on 4 vCPUs (Intel Xeon).", "r²SCAN single point, 2 runs (6 atoms, spin-polarised): 25 s (5×5×5 k-mesh) and 50 s (8×8×8 k-mesh, light settings) on 4 vCPUs (AMD EPYC).", "r²SCAN relaxation, 7 runs (spin-polarised): from 16 s (6 atoms, 525 k-points, 5 steps) to 58 s (12 atoms, 720 k-points, 4 steps) on 16 vCPUs, summing to 4.0 min.", "r²SCAN single point, 3 runs (6 atoms, 8×8×8 k-mesh, light settings): from 11 s to 24 s (spin-polarised) on 4 vCPUs (AMD EPYC), summing to 52 s.", "r²SCAN single point, 16 runs (spin-polarised): from 11 s (12 atoms, 256 k-points, light settings) to 76 s (12 atoms, 720 k-points) on 16 vCPUs, summing to 7.2 min.", "r²SCAN single point with band energies, 2 runs (6 atoms, 1,440 k-points, bands at 363 k-points, spin-polarised): 25 to 27 s each on 16 vCPUs (AMD EPYC).", "Together these used 3.4 vCPU-hours."]}}